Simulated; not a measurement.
{"formula": "ZrAg2Zn3", "space_group": "P4/mmm", "property": "orbital make-up of the electronic states", "method": {"name": "r²SCAN, with Löwdin's projections of the states", "program": "our DFT code", "known_error": "In our tests on 61 crystals, our DFT code and VASP agreed within 0.05 eV on a centre and 1 point on a share nine times in ten, but another choice of orbitals often changes a share by 10 to 60% of itself, and typically moves a centre by 0.1 eV, or by 0.3 for an early metal's d and 0.7 for a metal's p."}, "notes": ["Our DFT code projects the states on free atoms' orbitals, made orthogonal by Löwdin's method, and our own script averages over energy, so counts and shares are approximate.", "A shell's centre is the mean energy of the middle 80% of its filled states, over all its element's atoms, and its marks are the means around their 10% and 90% points. Its count includes its share of the bonds, so a formally empty shell has one too.", "In our tests against measurement (in arXiv:1505.05245 and arXiv:2007.11150), r²SCAN put the d states of Zn and Cd 1.6 to 3.2 eV too high.", "Energies are from the Fermi level, and states are counted down to −12 eV, or −17 for Zr 4d and Zn 3d. A shell may have gaps between its marks, so its centre is a mean and needn't be a level. Weight in a distant band can pull a mark far out, and the centre too.", "Densities of states are of both spins, and are converged to about 5%, except beside narrow peaks and in dips. Those at the Fermi level are averaged over about 0.1 eV, so beside a steep edge they take in its tail."], "caution": "Some of these results are doubtful; see the notes after them.", "values": {"filled_shells": {"Zr 4d": {"electrons_per_atom": 3.6, "centre_eV": -1.6, "lower_mark_eV": -4.7, "upper_mark_eV": -0.3}, "Ag 4d": {"electrons_per_atom": 9.9, "centre_eV": -5.33, "lower_mark_eV": -6.9, "upper_mark_eV": -4.4}, "Zn 3d": {"electrons_per_atom": 10.0, "centre_eV": -7.55, "lower_mark_eV": -8.0, "upper_mark_eV": -6.9}}, "states_at_the_fermi_level_per_eV_per_atom": 0.39, "mean_states_per_eV_per_atom_in_ranges_from_the_fermi_level": {"−1.5 to 0 eV": 0.46, "−0.3 to 0 eV": 0.42, "0 to 0.3 eV": 0.38, "0 to 1.5 eV": 0.3}, "shares_at_the_fermi_level_percent": {"Zr 4d": 52, "Ag 4d": 3, "Zn 3d": 1, "the rest": 44}, "states_at_the_fermi_level_per_eV_per_atom_of_its_element": {"Zr 4d": 1.2, "Ag 4d": 0.036, "Zn 3d": 0.009}}, "structure": {"cell": {"a": 3.075, "c": 10.437}, "sites": [["Zr", "1a", 0, 0, 0], ["Ag", "2g", 0, 0, 0.3415], ["Zn", "1d", 0.5, 0.5, 0.5], ["Zn", "2h", 0.5, 0.5, 0.1851]], "relaxed_in": "r²SCAN", "starting_structure": "a calculated one from the Alexandria database"}, "ground_state": {"method": "r²SCAN", "program": "our DFT code", "energy_above_hull_meV_per_atom": 79, "magnetic_order": "none"}, "notes_on_the_results": {"notes": ["Within 1.5 eV of the Fermi level the density of states, per eV and atom and averaged over about 0.1 eV, is highest (0.54) at −0.90 eV. It stays above half of that from −2.43 to +0.93 eV, which reaches beyond those 1.5 eV. Within 1.5 eV of the Fermi level it is lowest (0.20) at the upper end of that range.", "The rest of the states lies in shells that aren't named, such as most elements' outer s, or in no orbital, as between the atoms. At the Fermi level it is so large that the named shells are a poor description. Most metals' empty p shells aren't projected on, so their neighbours' counts and shares take in part of that weight."]}, "run_times": {"this_property": ["Our DFT code, r²SCAN single point with density of states (6 atoms, 576 k-points, 3,087-point k-mesh for the density of states): 33 s on 4 vCPUs (Intel Xeon)."]}}